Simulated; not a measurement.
{"formula": "NbO2", "space_group": "I4_1/a", "property": "sound speeds, the Debye temperature, and rough estimates of the thermal conductivity", "method": {"name": "Christoffel's equation for sound, starting from the crystal as relaxed in revTPSS", "program": "VASP 6.6.1", "run_in": "revTPSS", "by_quantity": ["Debye temperature, longitudinal speed of sound, transverse speed of sound: revTPSS, from the elastic constants"], "in_general": "The elastic constants, from strained cells in the ground state's own method, give the speeds and the Debye temperature. Cahill's model gives the conductivity of a glass, and Slack's formula a rough one for the crystal, with no scattering calculated and the anharmonicity guessed from Poisson's ratio. In our test on 51 measured crystals, with r²SCAN's elastic constants, Slack's was typically off by a factor of 2.6, either way. The ground state's own program gives the stresses. Our own scripts fit the elastic constants to them, and apply the published formulas."}, "values": {"longitudinal_sound_speed_of_a_polycrystal_in_km/s": 7.55, "shear_sound_speed_of_a_polycrystal_in_km/s": 3.74, "Debye_mean_of_the_sound_speeds_in_km/s": 4.17, "highest_sound_speed_in_any_direction_in_km/s": 8.03, "lowest_sound_speed_in_any_direction_in_km/s": 2.88, "acoustic_impedance_of_a_polycrystal_in_MRayl": 44.2, "Debye_temperature_from_the_elastic_constants_in_K": 545, "least_lattice_thermal_conductivity_at_300_K_by_Cahill's_model_in_W/(m_K)": 1.27, "lattice_thermal_conductivity_at_300_K_by_Slack's_formula_in_W/(m_K)": 2.9}, "structure": {"origin_choice": 2, "cell": {"a": 13.732, "c": 6.018}, "sites": [["Nb", "16f", 0.113, 0.1233, 0.4739], ["Nb", "16f", 0.125, 0.3836, 0.2209], ["O", "16f", 0.013, 0.3733, -0.0148], ["O", "16f", 0.0271, 0.3764, 0.5059], ["O", "16f", 0.1248, 0.0236, 0.7484], ["O", "16f", 0.1254, 0.0125, 0.2565]], "relaxed_in": "revTPSS", "starting_structure": "a measured one from the Crystallography Open Database"}, "notes_on_the_results": {"notes": ["Sound, from the elastic constants by VASP's revTPSS: in a polycrystal 7.55 km/s lengthwise and 3.74 in shear, from a bulk modulus of 224 GPa, a shear modulus of 82.0 GPa and a density of 5.85 g/cm³. Its acoustic impedance is 44.2 MRayl.", "The three waves' speeds in km/s are 7.93, 3.75 and 2.88 along a; 8.03, 3.75 and 3.75 along c. Over all directions they range from 2.88 to 8.03.", "Debye temperature: 545 K, from a mean speed of 4.17 km/s, which is over the single crystal's directions and weights the slowest waves most.", "Cahill's model gives 1.27 W/(m K) at 300 K for the conductivity that its lattice would have as a glass, which is roughly the least that it could have.", "Slack's formula gives 2.9 W/(m K) at 300 K, for 48 atoms in the primitive cell and a Grüneisen parameter of 2.03, which is only guessed from Poisson's ratio, 0.34. No scattering of phonons was calculated."]}, "run_times": {"this_calculation": ["The learned potential PET-OMat, finite-difference Hessian to precondition DFT's relaxation, 5 runs (48 atoms): 15 to 33 s each on 4 vCPUs (AMD EPYC), summing to 2.1 min.", "VASP, revTPSS relaxation in a fixed cell for the elastic constants, 5 runs (48 atoms, 160 k-points): from 29 min (2 steps) to 4.2 h (7 steps) on 32 vCPUs, summing to 13 h.", "VASP, revTPSS single point for the elastic constants (48 atoms, 160 k-points): 24 min on 16 vCPUs (AMD EPYC).", "Together these used 407 vCPU-hours."]}}